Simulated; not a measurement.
{"formula": "PrZn11", "space_group": "I4_1/amd", "property": "pair of antisites", "of": {"defect": "Pr and Zn on each other's sites", "ends_as": "another defect, in which an exchanged atom lies far from the site that it was given", "charge": 0}, "method": {"name": "r²SCAN supercell, relaxed in a fixed cell", "program": "our DFT code", "known_error": "It wasn't checked against measurement; in our tests larger cells changed it by up to 0.52 eV, and may change it by more where the two atoms aren't neighbours or leave their sites."}, "notes": ["Two nearby atoms of unlike elements, from among Pr and Zn, were exchanged in a supercell of 72 atoms that repeats every 10.5 Å, and all atoms were relaxed in the fixed cell.", "An element's sites are numbered in the order in which the structure lists them.", "The remaining notes are on the crystal's structure and ground state.", "Pr is calculated as trivalent, with its 4f electrons held in the core, so their moment and levels are left out. Its PAW file is pslibrary's, regenerated with an added f projector that was set by agreement with VASP."], "caution": "Some of these results are doubtful; see the notes after them.", "structure": {"origin_choice": 2, "cell": {"a": 10.509, "c": 6.762}, "sites": [["Pr", "4a", 0, 0.75, 0.125], ["Zn", "4b", 0, 0.25, 0.375], ["Zn", "8d", 0, 0, 0.5], ["Zn", "32i", 0.1226, 0.0442, 0.1791]], "relaxed_in": "r²SCAN", "starting_structure": "a calculated one from the Materials Project"}, "values": {"energy_to_exchange_two_nearby_atoms_eV": 3.55}, "ground_state": {"method": "r²SCAN", "program": "our DFT code", "energy_above_hull_meV_per_atom": 0, "magnetic_order_without_4f_moments": "none"}, "notes_on_the_results": {"notes": ["The cheapest pair that stays exchanged is Pr–Zn2 (4.98 Å), whose exchange takes 3.55 eV.", "The exchanged Zn ends 1.5 Å and the exchanged Pr ends 2.1 Å from the site that it was given, so the energy is that of what the swap turns into, and not of a plain pair of antisites. The distances that shorten by 0.4 Å or more, to under 3.6 Å, are 2 Pr–Zn from 4.79 to 3.15 Å, 2 Zn–Zn from 3.25 to 2.39 Å, 2 Zn–Zn from 4.25 to 2.40 Å, 1 Zn–Zn from 3.65 to 2.49 Å, 2 Zn–Zn from 3.25 to 2.49 Å, 2 Zn–Zn from 4.33 to 2.52 Å and 16 more, which may include new bonds. In all, 3 Zn and 1 Pr move by 1.5 to 2.9 Å.", "The final run's finer k-points lowered the swap's energy by 0.09 eV, which is included. One Zn lies 6.5 Å away, about as far as the supercell reaches, yet its bond to one Zn, which is 4.4 Å from the defect, goes from 2.85 to 3.02 Å. So the distortion may be that of the defect and its copies together, and a lone one's may differ. A learned potential (PET-OMat) gave DFT its first guesses, and found no other low minimum by pushing the atoms around this pair, leaving aside any in which it goes back. Also relaxed: Pr–Zn2 (3.65 Å), 2.16 eV higher. Pr–Zn3 (3.37 Å), Pr–Zn3 (3.25 Å) and Pr–Zn1 (3.38 Å) don't count, since on relaxing one of the two atoms goes back to its own site. Pr–Zn2 (3.65 Å), which is much dearer, fails a check, so its own energy is unsure. One Zn lies 6.4 Å away, about as far as the supercell reaches, yet its bond to one Zn, which is 4.2 Å from the defect, goes from 2.85 to 3.17 Å. So the distortion may be that of the defect and its copies together, and a lone one's may differ. Further pairs were relaxed only with that potential, which puts Pr–Zn3 (5.87 Å), Pr–Zn3 (5.34 Å), Pr–Zn1 (5.52 Å) and Pr–Zn3 (5.20 Å) higher, though it can misrank them, but can't rule out Pr–Zn3 (5.43 Å).", "The remaining notes are on the crystal's structure and ground state.", "Learned potentials relaxed some other structures of this formula and put them higher, and DFT didn't calculate them, so one may still be lower."]}, "run_times": {"this_property": ["The learned potential PET-OMat, relaxations of a supercell with an antisite pair, 2 runs (72 atoms): 73 s (4 defect positions) and 1.7 min (6 defect positions) on 16 vCPUs (AMD EPYC).", "Our DFT code, r²SCAN relaxation in a fixed cell, 7 runs (72 atoms, 16 k-points): from 61 s (14 steps) to 8.4 min (22 steps) on 16 vCPUs, summing to 21 min.", "Our DFT code, r²SCAN single point, 3 runs: from 2.4 min (24 atoms, 441 k-points) to 7.8 min (72 atoms, 147 k-points) on 16 vCPUs (Intel Xeon), summing to 16 min.", "Our DFT code, r²SCAN single point (24 atoms, 48 k-points): 22 s on 4 vCPUs (Intel Xeon).", "Together these used 11 vCPU-hours.", "Its runs, timed or not, include those on the perfect crystal."]}}